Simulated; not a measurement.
{"conductor": "NiAl (CsCl type)", "boundary": "Σ15 (5-12)[11-2] symmetric tilt boundary", "disorientation_deg": 48.2, "series": ["The resistance of grain boundaries in NiAl (CsCl type): symmetric tilt about [11-2]", "The resistance of the Σ15 (5-12)[11-2] symmetric tilt boundary in cubic conductors"], "method": "Landauer transmission at zero bias between two semi-infinite perfect crystals, from plane-wave PAW DFT in our DFT code, in r²SCAN, PBEsol and LAK (the meta-GGA of Lebeda, Aschebrock and Kümmel), all on one structure. The junction's potential comes from a slab of 184 atoms, with about 15 Å or more of each crystal, k-points that span 38 Å or more, a Gaussian smearing of 0.1 eV and no search for lower electronic states. The program then solved that slab again with Fermi–Dirac occupations at 300 K, on k-points that it chose for an error of 1% in the resistance (288 inequivalent ones in r²SCAN, where the table of runs counts the first run's). Each crystal's potential comes from a bulk run of its own. The plane waves fade out smoothly around 480 eV in r²SCAN, 360 eV in PBEsol and 570 eV in LAK. The conductance per area, G, is averaged over the electrons' energies at 300 K, with the atoms at rest, and is summed over 774 inequivalent k-points in r²SCAN, which the program refined. With G₁ and G₂ the perfect crystals' ballistic conductances, the specific resistance is 1/G − (1/G₁ + 1/G₂)/2, a formula that takes the arriving electrons' directions to be randomised. 1 fΩ m² is 10⁻¹⁵ Ω m².", "structure_found_by": "The clean boundary is flat, ordered and at 0 K. 1,252 trials on interatomic potentials, ranked by the learned potential PET-MAD, proposed its forms, at the crystal's own composition. r²SCAN relaxed the best in a periodic bicrystal, whose boundaries are about 12 Å apart, and this is the lowest that ended soundly, or the simplest that ties with it. It was then set between two perfect crystals at r²SCAN's lattice, which were held at the offset of that bicrystal's grains, and r²SCAN relaxed the 18 Å between them again, in a slab with about 7 Å or more of each.", "tests": "On 15 ordered grain boundaries in 11 conductors, 25 Å of each crystal in the slab changed the resistance by at most 0.5%. Relaxing a region about 10 Å thicker around each of those boundaries changed its resistance by at most 2%. As a second code, SIESTA with TBtrans repeated 200 of our smaller ordered boundaries in PBEsol, on the same structures and by the same formula. Of those, 95 had a guest, and 183 were drawn at random. It gave no result on 2 more. Our DFT code's whole resistance differed from SIESTA's by a median 1.3%, and by at most 20%.", "lab_check": "We found no usable measurement of the resistance of a boundary or fault in such a compound. On elemental metals' clean boundaries this method missed its lab check, as in earlier studies, since real polycrystals resisted up to several times as much.", "results": {"r²SCAN": {"specific_resistance_fOhm_m2": 0.546, "conductance_per_fOhm_m2": 0.6526, "perfect_crystal's_ballistic_conductance_per_fOhm_m2": 1.01, "percent_of_channels_reflected": 35.6, "program's_estimate_of_the_k_sum's_error_in_the_conductance_percent": 0.6}, "PBEsol": {"specific_resistance_fOhm_m2": 0.531, "conductance_per_fOhm_m2": 0.6606, "perfect_crystal's_ballistic_conductance_per_fOhm_m2": 1.02, "percent_of_channels_reflected": 35.1, "program's_estimate_of_the_k_sum's_error_in_the_conductance_percent": 0.6}, "LAK": {"specific_resistance_fOhm_m2": 0.572, "conductance_per_fOhm_m2": 0.6406, "perfect_crystal's_ballistic_conductance_per_fOhm_m2": 1.01, "percent_of_channels_reflected": 36.6, "program's_estimate_of_the_k_sum's_error_in_the_conductance_percent": 0.7}}, "range_across_methods_as_percent_of_their_mean": 7.4, "resistivity_that_one_such_boundary_across_a_line_every_10_nm_would_add_uOhm_cm": {"r²SCAN": 5.46, "PBEsol": 5.31, "LAK": 5.72}, "copper_calculated_likewise": {"boundary": "Σ5 (210)[001] symmetric tilt boundary", "specific_resistance_fOhm_m2": {"r²SCAN": 0.142, "PBEsol": 0.14, "LAK": 0.146}, "this_boundary's_over_that": {"r²SCAN": 3.8, "PBEsol": 3.8, "LAK": 3.9}}, "the_boundary": {"about": "In r²SCAN, for the clean boundary in the periodic bicrystal. A bond joins unlike atoms within 3.1 Å. An atom is disturbed if its neighbours lie, as a root mean square, over a tenth of the shortest bond from their places in either grain.", "lattice_constants_A": [2.864, 2.864, 2.864], "energy_J_m2": 1.268, "excess_volume_A3_per_A2": 0.33, "repeat's_area_A2": 44.9, "the_boundary's_plane_is": "no mirror or glide plane", "disturbed_atoms_per_nm2": 44.5, "net_bonds_missing_per_nm2": 20.0, "shortest_distances_A": {"bicrystal": {"Al–Al": 2.72, "Al–Ni": 2.27, "Ni–Ni": 2.45}, "bulk": {"Al–Al": 2.86, "Al–Ni": 2.48, "Ni–Ni": 2.86}}}, "its_electrons": {"method": "r²SCAN", "percent_reflected_at_0.15_eV_below_the_Fermi_level_at_it_and_0.15_eV_above": [36, 36, 36], "least_and_most_Bader_charge_e": {"between_the_crystals": {"Al": [1.55, 1.96], "Ni": [-2.16, -1.41]}, "in_the_lower_crystal": {"Al": 1.94, "Ni": -1.93}}}, "structure": {"repeat_in_the_plane_A": [[7.0148, 0.0, 0.0], [0.0, 6.4036, 0.0]], "lower_crystal": {"fills_the_heights_below_A": 2.582, "vectors_A": [[0.0, 6.4036, 0.0], [-7.0148, 0.0, 0.0], [-1.1691, -2.5614, 0.5228]], "atoms_A": [["Ni", 4.754, 0.363, 5.98], ["Al", 4.754, 2.284, 7.549]]}, "atoms_between_A": [["Al", 1.246, 6.127, 2.846], ["Ni", 4.752, 2.921, 2.829], ["Al", 0.077, 3.565, 3.366], ["Ni", 3.585, 0.366, 3.37], ["Al", 5.925, 1.006, 3.886], ["Ni", 2.413, 4.205, 3.875], ["Al", 4.76, 4.843, 4.4], ["Ni", 1.252, 1.649, 4.424], ["Al", 3.588, 2.285, 4.935], ["Ni", 0.074, 5.485, 4.937], ["Al", 2.412, 6.124, 5.452], ["Ni", 5.937, 2.927, 5.464], ["Ni", 4.757, 0.357, 5.977], ["Al", 1.251, 3.574, 5.98], ["Ni", 3.605, 4.219, 6.468], ["Al", 0.076, 1.009, 6.496], ["Ni", 2.403, 1.626, 7.032], ["Al", 5.917, 4.833, 7.043], ["Al", 4.761, 2.299, 7.527], ["Ni", 1.214, 5.521, 7.548], ["Al", 3.562, 6.1, 8.071], ["Ni", 0.098, 2.897, 8.086], ["Al", 2.457, 3.607, 8.505], ["Ni", 5.903, 0.395, 8.555], ["Ni", 4.751, 4.153, 9.185], ["Al", 1.257, 0.929, 9.241], ["Ni", 3.581, 1.669, 9.522], ["Al", 0.067, 4.866, 9.621], ["Al", 5.97, 2.241, 10.257], ["Ni", 2.41, 5.344, 10.272], ["Ni", 1.325, 2.982, 10.424], ["Al", 4.677, 6.166, 10.558], ["Al", 3.64, 3.34, 11.366], ["Ni", 5.953, 4.231, 11.62], ["Ni", 2.374, 1.006, 11.639], ["Al", 0.02, 0.129, 11.986], ["Al", 0.962, 2.846, 12.669], ["Ni", 4.593, 6.035, 12.817], ["Ni", 5.644, 2.061, 12.87], ["Al", 2.273, 5.355, 12.997], ["Al", 3.408, 1.567, 13.683], ["Ni", 6.974, 4.801, 13.772], ["Al", 4.628, 4.035, 14.051], ["Ni", 1.097, 0.892, 14.103], ["Ni", 2.216, 3.495, 14.705], ["Al", 5.787, 0.325, 14.709], ["Al", 6.902, 2.812, 15.183], ["Ni", 3.445, 5.991, 15.187], ["Ni", 4.57, 2.228, 15.733], ["Al", 1.102, 5.419, 15.752], ["Al", 2.252, 1.544, 16.236], ["Ni", 5.759, 4.751, 16.224], ["Al", 3.423, 4.117, 16.77], ["Ni", 6.939, 0.933, 16.774], ["Al", 4.6, 0.282, 17.282], ["Ni", 1.085, 3.471, 17.294], ["Al", 5.763, 2.838, 17.814], ["Ni", 2.274, 6.04, 17.808], ["Al", 6.937, 5.405, 18.329], ["Ni", 3.426, 2.195, 18.332], ["Al", 1.09, 1.553, 18.86], ["Ni", 4.602, 4.762, 18.84], ["Al", 2.26, 4.121, 19.38], ["Ni", 5.762, 0.916, 19.389], ["Al", 3.428, 0.277, 19.901], ["Ni", 6.935, 3.482, 19.894], ["Al", 4.597, 2.84, 20.42], ["Ni", 1.087, 6.039, 20.433]], "upper_crystal": {"fills_the_heights_above_A": 20.683, "vectors_A": [[0.0, -6.4036, 0.0], [7.0148, 0.0, 0.0], [1.1691, 2.5614, 0.5228]], "atoms_A": [["Ni", 2.26, 6.041, 17.807], ["Al", 2.26, 4.12, 19.376]]}}, "run_times": ["r²SCAN relaxation between two leads, in our DFT code (120 atoms): 13 s on one H200.", "r²SCAN transmission in our DFT code (184 atoms): 1,047 s on one H200.", "PBEsol transmission in our DFT code (184 atoms): 402 s on one H200.", "LAK transmission in our DFT code (184 atoms): 1,656 s on one H200."]}